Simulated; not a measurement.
{"formula": "AgHg2InTe4", "space_group": "I-42m", "property": "surface energy and work function", "of": {"face": "(1 1 0)", "terminations": ["AgInTe2, with Hg2Te2 at 2.30 Å beneath it as cut", "Hg2Te2, with AgInTe2 at 2.30 Å beneath it as cut"]}, "method": {"name": "r²SCAN+rVV10 on a slab", "program": "dft", "known_error": "In our r²SCAN tests, work functions were 0.2 eV too low on average and up to 0.7 (37 faces of 16 crystals), and five elements' mean surface energies within 21% of measurement; compounds' are untested."}, "notes": ["The surface stress is rough: in our test on one face of a metal, it went from 0.8 to 1.9 N/m with the mesh and the thickness.", "The cut breaks 3.4 Hg–Te (2.83 Å), 1.7 Ag–Te (2.77 Å) and 1.7 In–Te (2.81 Å) bonds per nm², for the two new faces together.", "The slab's two sides differ, so its energy and stress are their means, and any pair of numbers is in the order of the terminations.", "The slab is bare and stoichiometric. A learned potential (PET-OMat) chose its cut and starting positions, from which r²SCAN+rVV10 relaxed it, with its middle held. A reconstruction may have been missed, and no other thickness was tried.", "The values leave out spin–orbit coupling.", "The remaining notes are on the crystal's structure and ground state.", "r²SCAN+rVV10 puts Cu's and Ag's filled d levels too high, so such a compound's gap is typically 0.6 to 1.1 eV too narrow, and can close."], "caution": "Some of these results are doubtful; see the notes after them.", "values": {"mean_surface_energy_J_per_m2": 0.33, "work_function_eV": null, "mean_tensile_surface_stress_averaged_over_directions_N_per_m": 0.3, "outer_atoms_move_out_from_slab_middle_A": [{"Te": 0.23, "Ag": -0.63, "In": -0.63}, {"Te": {"least": 0.0, "greatest": 0.43}, "Hg": -0.65}]}, "structure": {"cell": {"a": 6.5, "c": 12.903}, "sites": [["Ag", "2a", 0, 0, 0], ["Hg", "4d", 0, 0.5, 0.25], ["In", "2b", 0, 0, 0.5], ["Te", "8i", 0.2475, 0.2475, 0.1223]], "relaxed_in": "r²SCAN+rVV10", "starting_structure": "a calculated one, made by putting other elements into a structure from the Materials Project or the Crystallography Open Database and relaxing it with the learned potential PET-OMat", "slab": {"atoms": 24, "thickness_A": 13.8, "surface_cell": {"a": 7.92, "b": 7.92, "gamma": 109.1}}}, "ground_state": {"method": "r²SCAN+rVV10", "program": "dft", "energy_above_hull_meV_per_atom": 1, "magnetic_order": "none"}, "notes_on_the_results": {"notes": ["The crystal has next to no gap, but the slab has one of 0.82 eV, and its Fermi level is taken at the middle of that. So its levels are unreliable, and aren't given as values.", "The atoms of so soft a crystal can stay where the learned potential left them, with forces under the limit, so the outer atoms' moves are unsure.", "Another cut of this face gives 0.39 J/m²."]}, "run_times": {"this_property": ["The learned potential PET-OMat, first guess at the structure, which DFT may not use (8 atoms): 7 s on 4 vCPUs (AMD EPYC).", "The learned potential PET-OMat, screening and relaxations of candidate slabs, 3 runs (at most 112 atoms): from 31 s (1 face) to 3.9 min (13 faces) on 16 vCPUs (AMD EPYC), summing to 6.1 min.", "r²SCAN+rVV10 relaxation in a fixed cell, 4 runs (cell with vacuum): from 35 s (16 atoms, 36 k-points, 6 steps) to 3.5 min (48 atoms, 18 k-points, 8 steps) on 16 vCPUs (AMD EPYC), summing to 7.5 min.", "r²SCAN+rVV10 single point, 7 runs: from 28 s (16 atoms, 81 k-points, cell with vacuum) to 1.9 min (48 atoms, 36 k-points, cell with vacuum) on 16 vCPUs (AMD EPYC), summing to 7.3 min.", "r²SCAN+rVV10 single point with band energies, 3 runs (cell with vacuum): from 28 s (16 atoms, 81 k-points, bands at 16 k-points) to 1.8 min (24 atoms, 49 k-points, bands at 20 k-points) on 16 vCPUs (AMD EPYC), summing to 3.5 min.", "Together these used 6.5 vCPU-hours.", "These runs were for 4 cuts of its faces together."]}}